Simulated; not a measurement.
{"formula": "K2Sc2SnS6", "space_group": "C2/m", "property": "refractive index and optical absorption", "method": {"name": "r²SCAN+rVV10 by independent particles, moved to HSE06's gap, without excitons, local fields, phonons or spin–orbit coupling", "program": "dft", "known_error": "In our tests on 54 crystals with direct gaps over 1.2 eV, it missed the refractive index measured below the gap by 3% on average, while Abbe numbers were about a quarter too high, and absorption near the edge was often only half the measured."}, "notes": ["The onsets share the error of HSE06's gap. In our tests on 150 semiconductors to which it gave 1 to 4 eV, HSE06 missed the measured gap by 0.3 eV on average, and was up to about 1 eV too narrow in ionic ones.", "Coordinates of k are in the reciprocal axes of the conventional cell.", "The remaining notes are on the crystal's structure and ground state.", "The gap in r²SCAN+rVV10 is typically 20 to 30% too narrow, by our tests."], "structure": {"cell": {"a": 6.482, "b": 11.248, "c": 7.751, "beta": 106.41}, "sites": [["K", "4g", 0, 0.168, 0], ["Sc", "4h", 0, 0.3326, 0.5], ["Sn", "2c", 0, 0, 0.5], ["S", "4i", 0.2644, 0, 0.3093], ["S", "8j", 0.2308, 0.1649, 0.692]], "relaxed_in": "r²SCAN+rVV10", "starting_structure": "a calculated one from the Alexandria database"}, "values": {"refractive_index_at_long_wavelengths": 2.31, "electronic_permittivity": 5.32, "refractive_index_at_589_nm": 2.49, "refractive_index_at_589_nm_by_polarisation": {"perpendicular to the ab plane": 2.26, "along b": 2.59, "along a": 2.6}, "birefringence_at_long_wavelengths": 0.219, "birefringence_at_589_nm": 0.345, "abbe_number": null, "onset_of_direct_absorption_at_1_per_μm_eV": 2.7, "onset_above_band_gap_eV": 0.5, "onset_of_direct_absorption_at_10_per_μm_eV": 2.9, "direct_absorption_at_589_nm_per_μm": 0, "efficiency_of_an_ideal_solar_cell_0.5_μm_thick_by_direct_absorption_percent": 6.9}, "ground_state": {"method": "r²SCAN+rVV10", "program": "dft", "energy_above_hull_meV_per_atom": 7, "magnetic_order": "none"}, "notes_on_the_results": {"notes": ["Every transition is moved up by 0.65 eV, which makes the least direct gap 2.69 eV, as in HSE06. The band gap in HSE06 is 2.19 eV, and without phonons nothing is absorbed between the two.", "The transition across r²SCAN+rVV10's least direct gap, at the zone-boundary point k = (0, 0, 0.5), is weak: its Kane energy 2|p|²/m is 0.94 eV, as a mean over polarisations. The first transition at that point whose mean Kane energy is 1 eV or more lies 0.05 eV higher.", "Some polarisation reaches 1 per μm at 2.69 eV, and at 3.01 eV all of them do, a spread of 0.31 eV. The first polarisation lies along b and the last perpendicular to the ab plane, 90° apart.", "Up to 10 eV, the mean ε₂, smoothed by 0.1 eV, has 5 peaks, of which the lowest in energy and the most prominent are 3.4 at 3.1 eV, 5.4 at 4.2 eV, 8.0 at 5.7 eV and 9.3 at 7.2 eV.", "The mean index rises by 0.2330 from 656 to 486 nm, for an Abbe number of 6.4, which doesn't count, since the crystal absorbs at or near those wavelengths.", "Sunlight (AM1.5G) offers 10.7 mA/cm² above the band gap of 2.19 eV, of which a film 500 nm thick on a mirror, with no reflection at its front, absorbs 4.0 by direct transitions. With only the radiative loss of a perfect absorber with that gap, a film's efficiency would be 6.9%. With so indirect a gap a real film also absorbs with a phonon's help, as silicon does, and could be far more efficient."]}, "run_times": {"this_property": ["HSE06 single point with band energies (11 atoms, 36 k-points, bands at 6 k-points): 13 s on 16 vCPUs (AMD EPYC).", "r²SCAN+rVV10 single point with independent-particle optics (11 atoms, 80 k-points, 105 bands, k·p interpolation between the k-points): 36 s on 4 vCPUs (AMD EPYC).", "r²SCAN+rVV10 single point with independent-particle optics (11 atoms, 80 k-points, 1 k-point for the optics, 30 empty bands): 26 s on 4 vCPUs (AMD EPYC).", "Together these used 7.6 vCPU-minutes."]}}